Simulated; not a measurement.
{"formula": "Ag3NbO4", "space_group": "Pmn2_1", "property": "electric field gradients and quadrupole couplings", "method": {"name": "r²SCAN", "program": "dft", "known_error": "In our tests on 74 crystals, 83 quadrupole couplings of various elements lay typically 10% from the measured ones, and within 25% four times in five, though small ones can be far off."}, "notes": ["The gradients are for atoms at rest. Vzz is the tensor's principal value of largest size. A coupling is the size of eQVzz/h, for the isotope's tabulated quadrupole moment Q (Stone, IAEA, INDC(NDS)-0833, 2021). A site's number counts its element's sites in the structure's order.", "The remaining notes are on the crystal's structure and ground state.", "r²SCAN puts Cu's and Ag's filled d levels too high, so such a compound's gap is typically 0.8 to 1.5 eV too narrow, and can close."], "caution": "Some of these results are doubtful; see the notes after them.", "values": {"sites": {"Ag1": {"Vzz_1e21_V_per_m2": -15.6, "asymmetry": 0.23}, "Ag2": {"Vzz_1e21_V_per_m2": -6.15, "asymmetry": 0.78}, "Nb": {"Vzz_1e21_V_per_m2": 2.39, "asymmetry": 0.54, "Vzz_axis": "at 33° to its shortest bond (to O)", "isotope": "93Nb", "quadrupole_coupling_size_MHz": 18.5, "highest_NQR_line_MHz": 3.01}, "O1": {"Vzz_1e21_V_per_m2": -3.08, "asymmetry": 0.95, "isotope": "17O", "quadrupole_coupling_size_MHz": 1.9, "highest_NQR_line_MHz": 0.508}, "O2": {"Vzz_1e21_V_per_m2": 3.21, "asymmetry": 0.5, "isotope": "17O", "quadrupole_coupling_size_MHz": 1.99, "highest_NQR_line_MHz": 0.571}, "O3": {"Vzz_1e21_V_per_m2": 2.54, "asymmetry": 0.91, "isotope": "17O", "quadrupole_coupling_size_MHz": 1.57, "highest_NQR_line_MHz": 0.422}}}, "structure": {"cell": {"a": 7.294, "b": 6.641, "c": 5.384}, "sites": [["Ag", "2a", 0, 0.1925, 0], ["Ag", "4b", 0.1957, 0.1795, 0.4944], ["Nb", "2a", 0, 0.7019, 0.4383], ["O", "2a", 0, 0.4389, 0.5427], ["O", "2a", 0, 0.7101, 0.1], ["O", "4b", 0.2131, 0.8355, 0.5501]], "relaxed_in": "r²SCAN", "starting_structure": "a calculated one from the Alexandria database"}, "ground_state": {"method": "r²SCAN", "program": "dft", "energy_above_hull_meV_per_atom": 90, "magnetic_order": "none"}, "notes_on_the_results": {"notes": ["By Löwdin's projections, Nb's d orbitals hold 3.21 electrons, and dxy + dx²−y² − (dxz + dyz)/2 − dz² is +0.01, with z along the axis of Vzz. These counts move charge from anions to cations, so they compare only between sites with like neighbours, and to about 0.03 electron. A positive imbalance makes Vzz more positive, but uneven p orbitals, which aren't counted, often outweigh it.", "Where the asymmetry is near 1, Vzz's sign and axis say little.", "The remaining notes are on the crystal's structure and ground state.", "Another structure of this formula, one built by analogy with a form of Ag₃VO₄, in space group C2/c, lies 35 meV per atom below the crystal."]}, "run_times": {"this_property": ["r²SCAN single point with electric field gradients (16 atoms, 160 k-points): 70 s on 4 vCPUs (Intel Xeon).", "r²SCAN single point (16 atoms, 160 k-points): 79 s on 4 vCPUs (Intel Xeon).", "Together these used 9.9 vCPU-minutes."]}}